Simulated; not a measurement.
{"title": "GaCl₃(g) + H* → GaCl₂* + HCl(g), at a surface Si atom on H-covered Si(111)", "sort": "exchange with a surface group", "process": "epitaxy on Si from the vapour, or its doping, pretreatment or contamination", "equation": "GaCl₃(g) + H* → GaCl₂* + HCl(g)", "surface": "H-covered Si(111): unreconstructed. Each dangling bond bears H. The site is a surface Si atom. In the equation, * marks a group on the surface.", "molecules": ["gallium trichloride"], "series": [{"series": "exchange with a surface group, as the reaction changes (crystal: Si; face: (111); cover of the other sites: H; at a surface Si atom)", "what_changes": "the reaction", "here": "GaCl₃(g) + H* → GaCl₂* + HCl(g)"}, {"series": "exchange with a surface group, as the face changes (reaction: GaCl₃(g) + H* → GaCl₂* + HCl(g); crystal: Si; cover of the other sites: H; at a surface Si atom)", "what_changes": "the face", "here": "(111)"}, {"series": "exchange with a surface group, as the crystal changes (reaction: GaCl₃(g) + H* → GaCl₂* + HCl(g); face: (111); cover of the other sites: H)", "what_changes": "the crystal", "here": "Si, at a surface Si atom"}], "method": {"slab": "The slab has 8 atomic layers, and was built at the bulk's r²SCAN+rVV10 lattice constants. Its lowest two layers are held, as is the underside's ending of H. The top's reconstruction and cover were chosen, and weren't tested against others. For this record DFT relaxed all but the 27 held atoms of the slab's 90 (Si₇₂H₁₈), in a periodic cell of 11.53 by 11.53 Å at 120° (1.15 nm²) that is 27.5 Å high.", "dft": "Plane-wave PAW DFT in our DFT code, with a cutoff of 510 eV (around which the plane waves fade out), a 2×2 mesh of k-points shifted from Γ by 0.5 and 0.5 of a step, Gaussian smearing of 0.02 eV and a dipole correction. Each gas is one molecule in a box, at the same cutoff. Structures were converged on r²SCAN+rVV10's own forces, to 0.03 eV/Å unless a doubt says otherwise, by our optimiser, in which a learned potential only chooses the next point. Each energy is then a single point with a search for lower electronic states, magnetic ones included. The values in HSE06-D3(BJ), rev-vdW-DF2, RPBE and ωB97M-V are such single points on r²SCAN+rVV10's structures, and not those methods' own minima or saddles. RPBE has no dispersion term, so can put a state that dispersion binds, as it does a large adsorbed molecule, far too high.", "search": "Paths were searched with the potential PET-MAD (PET-MAD-S 1.6, learned from r²SCAN without spin), with D3(BJ) added. From 1 choice of reacting atoms it relaxed 99 poses with the bonds half made, tried to climb from 5 of them to saddles, and drove the bonds from 10 other starts, and found 15 paths, repeats included. One of the lowest paths was then tried in DFT. Each saddle has a negative curvature in DFT, and was followed down on both sides. A lower path, or another reaction altogether, may exist. Any barrier between the gas and the path's start wasn't searched for in DFT.", "clusters": "A value “on a cluster” is the slab's in ωB97M-V, plus the named method's less ωB97M-V's on H10Cl3GaSi4, which is cut from each structure around the reacting atoms, with H on its 9 cut bonds. A gas is its own cluster. Those runs are our DFT code's, all-electron and scalar-relativistic, with the functionals in x2c-TZVPPall with added diffuse functions, and with no counterpoise correction. CCSD(T) is on restricted Hartree–Fock orbitals, with a frozen core and frozen natural orbitals, in x2c-TZVPPall, and MP2 adds the step to x2c-QZVPPall with diffuse functions, without extrapolating. Whatever the cluster leaves out, such as most of a molecule's binding by dispersion, stays the hybrid's. As a test of the cut, the change from r²SCAN+rVV10 to ωB97M-V in the barrier differs by 0.03 eV between cluster and slab, or 3% of that value.", "zero_point_terms": "They are harmonic, from the vibrations of 9 atoms at and around the reacting bonds, with all the others held. Each is for r²SCAN+rVV10's own states, and needn't suit a method whose value is between others.", "warnings": "The optimiser's points go through the program's interface for dynamics, which can warn of a trajectory's energy whenever the search jumps to an unrelated structure. A real change of electronic state at a given structure shows against its single point, and is then listed as a doubt."}, "known_errors": ["This sort of step hasn't been checked against measurements. Where 17 of our saddles' energies from the gas were set against experiments, mostly for small molecules on silicon and metals, r²SCAN+rVV10 was off by 0.38 eV on average (70% of their mean size), and too low in 16. On the same structures the error was 0.30 eV (55%) in rev-vdW-DF2, 0.28 eV (51%) in RPBE.", "In 94 random steps of this kind, a second search with two to four times the tries found a path more than 0.1 eV lower, or one with no barrier, in 6, where barriers averaged 1.0 eV. Six slower ones hadn't ended, and neither search can find a mechanism that wasn't among its routes.", "On our structures, mostly of non-metals, VASP's single points repeated 133 of r²SCAN+rVV10's barriers to 0.008 eV on average (1% of their mean size), and 159 reaction energies to 0.012 eV (1%). A finer k-mesh moved such values by under 0.01 eV on average (under 1%), and by 0.17 eV at most.", "Energies are electronic ones, extrapolated to no smearing, with no zero-point, thermal or entropy terms and no spin–orbit coupling. They hold for this slab and coverage, and the slab's size wasn't varied for this case."], "reacting_bonds": {"site_and_mechanism": "the two bonds swap partners", "bonds_to_form": ["Ga91–Si5", "Cl92–H89"], "bonds_to_break": ["Si5–H89"], "bonds_free_to_break_or_stay": ["Ga91–Cl92"]}, "outcome": "One saddle was found on the path.", "values": [{"quantity": "barrier", "definition": "The energy of the saddle less that of the path's start.", "eV": {"r²SCAN+rVV10": 1.3, "CCSD(T) on a cluster": 1.55, "HSE06-D3(BJ)": 1.33, "rev-vdW-DF2": 1.25, "RPBE": 1.48, "ωB97M-V": 1.58}, "agreement": "The slab's 4 methods with dispersion span 0.33 eV, or 25% of r²SCAN+rVV10's value.", "zero_point_term_to_add_eV": {"r²SCAN+rVV10": -0.09}}, {"quantity": "saddle's energy from the gas", "definition": "The energy of the saddle less that of the reactants apart. It's negative where the saddle lies below the gas's level.", "eV": {"r²SCAN+rVV10": 0.74, "CCSD(T) on a cluster": 1.01, "HSE06-D3(BJ)": 0.6, "rev-vdW-DF2": 0.71, "RPBE": 1.59, "ωB97M-V": 1.04}, "agreement": "The slab's 4 methods with dispersion agree on the sign, and span 0.44 eV, or 59% of r²SCAN+rVV10's value. RPBE, without dispersion, has the same sign as r²SCAN+rVV10.", "zero_point_term_to_add_eV": {"r²SCAN+rVV10": -0.09}}, {"quantity": "reverse barrier", "definition": "The energy of the saddle less that of the path's end.", "eV": {"r²SCAN+rVV10": 0.85, "CCSD(T) on a cluster": 1.08, "HSE06-D3(BJ)": 0.94, "rev-vdW-DF2": 0.86, "RPBE": 0.95, "ωB97M-V": 1.11}, "agreement": "The slab's 4 methods with dispersion span 0.26 eV, or 31% of r²SCAN+rVV10's value.", "zero_point_term_to_add_eV": {"r²SCAN+rVV10": -0.09}}, {"quantity": "largest rise", "definition": "Each method's own largest rise from one state to a later one, between the reactants and the products, among the states that it calculated. In r²SCAN+rVV10 it's from the path's start to the saddle.", "eV": {"r²SCAN+rVV10": 1.3, "CCSD(T) on a cluster": 1.55, "HSE06-D3(BJ)": 1.33, "rev-vdW-DF2": 1.25, "RPBE": 1.59, "ωB97M-V": 1.58}, "agreement": "The slab's 4 methods with dispersion span 0.33 eV, or 25% of r²SCAN+rVV10's value.", "zero_point_term_to_add_eV": {"r²SCAN+rVV10": -0.09}}, {"quantity": "adsorption energy", "definition": "The energy of the path's start less that of the reactants apart. It's negative where the gas binds, before it reacts. Only places near the reacting sites were searched.", "eV": {"r²SCAN+rVV10": -0.56, "CCSD(T) on a cluster": -0.55, "HSE06-D3(BJ)": -0.73, "rev-vdW-DF2": -0.54, "RPBE": 0.11, "ωB97M-V": -0.54}, "agreement": "The slab's 4 methods with dispersion agree on the sign, and span 0.19 eV, or 34% of r²SCAN+rVV10's value. RPBE, without dispersion, has the opposite sign to r²SCAN+rVV10.", "zero_point_term_to_add_eV": {"r²SCAN+rVV10": 0.0}}, {"quantity": "reaction energy", "definition": "The energy of the products apart less that of the reactants apart. It's negative where the step releases energy. The surface after was relaxed from this path's end, and may not be in its lowest form.", "eV": {"r²SCAN+rVV10": 0.24, "CCSD(T) on a cluster": 0.18, "HSE06-D3(BJ)": 0.0, "rev-vdW-DF2": 0.13, "RPBE": 0.49, "ωB97M-V": 0.2}, "agreement": "The slab's 4 methods with dispersion span 0.24 eV, or 100% of r²SCAN+rVV10's value. RPBE, without dispersion, has the same sign as r²SCAN+rVV10.", "zero_point_term_to_add_eV": {"r²SCAN+rVV10": -0.04}}, {"quantity": "reaction energy before anything leaves", "definition": "The energy of the path's end less that of the reactants apart.", "eV": {"r²SCAN+rVV10": -0.1, "CCSD(T) on a cluster": -0.07, "HSE06-D3(BJ)": -0.34, "rev-vdW-DF2": -0.14, "RPBE": 0.64, "ωB97M-V": -0.08}, "agreement": "The slab's 4 methods with dispersion agree on the sign, and span 0.26 eV. RPBE, without dispersion, has the opposite sign to r²SCAN+rVV10.", "zero_point_term_to_add_eV": {"r²SCAN+rVV10": 0.01}}, {"quantity": "desorption energy of what leaves", "definition": "The energy of the products apart less that of the path's end. It includes the surface's relaxation afterwards, and no barrier to it was searched for.", "eV": {"r²SCAN+rVV10": 0.34, "CCSD(T) on a cluster": 0.25, "HSE06-D3(BJ)": 0.34, "rev-vdW-DF2": 0.28, "RPBE": -0.15, "ωB97M-V": 0.28}, "agreement": "The slab's 4 methods with dispersion agree on the sign, and span 0.06 eV, or 18% of r²SCAN+rVV10's value. RPBE, without dispersion, has the opposite sign to r²SCAN+rVV10.", "zero_point_term_to_add_eV": {"r²SCAN+rVV10": -0.05}}], "rate_constants": {"about": "log₁₀ of rates in s⁻¹ over one saddle at one site, by harmonic transition-state theory. Each takes its method's energies, and r²SCAN+rVV10's quantum vibrations of the atoms that the zero-point terms cover, with those under 50 cm⁻¹ raised to that. The spread is that of the methods with dispersion. It isn't the whole error, since tunnelling, other paths, anharmonic motion and the other atoms' entropy are left out. None is given where a barrier is too low for the theory, or from a molecule that the method binds by under 3kT. They haven't been checked against measurements, and aren't rates of growth or etching.", "tables": [{"of": "From the gas over the saddle. It's for a free site and an ideal gas at 1 Torr, and holds while adsorbed molecules mostly desorb again. None is given where they would mostly fill the site.", "rates": [{"celsius": 400, "log10_per_second": {"r²SCAN+rVV10": -3.5, "CCSD(T) on a cluster": -5.5, "HSE06-D3(BJ)": -2.5, "rev-vdW-DF2": -3.3, "RPBE": -9.9, "ωB97M-V": -5.7}, "spread_in_decades": 3.2}, {"celsius": 600, "log10_per_second": {"r²SCAN+rVV10": -2.1, "CCSD(T) on a cluster": -3.7, "HSE06-D3(BJ)": -1.3, "rev-vdW-DF2": -2.0, "RPBE": -7.0, "ωB97M-V": -3.8}, "spread_in_decades": 2.5}, {"celsius": 800, "log10_per_second": {"r²SCAN+rVV10": -1.2, "CCSD(T) on a cluster": -2.4, "HSE06-D3(BJ)": -0.5, "rev-vdW-DF2": -1.1, "RPBE": -5.2, "ωB97M-V": -2.6}, "spread_in_decades": 2.1}, {"celsius": 1000, "log10_per_second": {"r²SCAN+rVV10": -0.6, "CCSD(T) on a cluster": -1.6, "HSE06-D3(BJ)": 0.0, "rev-vdW-DF2": -0.4, "RPBE": -3.9, "ωB97M-V": -1.7}, "spread_in_decades": 1.7}]}, {"of": "From the path's start over the saddle. The molecule can desorb instead, so this doesn't rank gases by how readily they react.", "rates": [{"celsius": 400, "log10_per_second": {"r²SCAN+rVV10": 3.5, "CCSD(T) on a cluster": 1.6, "HSE06-D3(BJ)": 3.3, "rev-vdW-DF2": 3.9, "RPBE": null, "ωB97M-V": 1.4}, "spread_in_decades": 2.5}, {"celsius": 600, "log10_per_second": {"r²SCAN+rVV10": 5.7, "CCSD(T) on a cluster": 4.2, "HSE06-D3(BJ)": 5.5, "rev-vdW-DF2": 6.0, "RPBE": null, "ωB97M-V": 4.1}, "spread_in_decades": 1.9}, {"celsius": 800, "log10_per_second": {"r²SCAN+rVV10": 7.0, "CCSD(T) on a cluster": 5.8, "HSE06-D3(BJ)": 6.9, "rev-vdW-DF2": 7.3, "RPBE": null, "ωB97M-V": 5.7}, "spread_in_decades": 1.6}, {"celsius": 1000, "log10_per_second": {"r²SCAN+rVV10": 7.9, "CCSD(T) on a cluster": 7.0, "HSE06-D3(BJ)": 7.9, "rev-vdW-DF2": 8.2, "RPBE": null, "ωB97M-V": 6.9}, "spread_in_decades": 1.3}]}, {"of": "Backwards from the path's end over the saddle. The molecule can desorb instead, so this doesn't rank gases by how readily they react.", "rates": [{"celsius": 400, "log10_per_second": {"r²SCAN+rVV10": 6.9, "CCSD(T) on a cluster": 5.1, "HSE06-D3(BJ)": 6.2, "rev-vdW-DF2": 6.8, "RPBE": null, "ωB97M-V": 4.8}, "spread_in_decades": 2.1}, {"celsius": 600, "log10_per_second": {"r²SCAN+rVV10": 8.2, "CCSD(T) on a cluster": null, "HSE06-D3(BJ)": 7.7, "rev-vdW-DF2": 8.1, "RPBE": null, "ωB97M-V": 6.6}}, {"celsius": 800, "log10_per_second": {"r²SCAN+rVV10": 9.0, "CCSD(T) on a cluster": null, "HSE06-D3(BJ)": 8.6, "rev-vdW-DF2": null, "RPBE": null, "ωB97M-V": null}}]}]}, "states": {"about": "All of these are r²SCAN+rVV10's, unless a key names another method. An atom's number is its place in the cell, and a bonded neighbour is any atom within about 1.3 times the sum of the covalent radii, which at a saddle can be a mere contact. Energies count from the surface before the step, with any arriving gas far away. An imaginary wavenumber is from DFT's curvature along a direction that the optimiser's model gave, so its size is a lower limit. Stiff vibrations are the harmonic ones above 1300 cm⁻¹, of the atoms around the reacting bonds alone. Bader's charges are left out where their basins were doubtful, and on a slab with covalent bonds between like atoms, where their signs can mislead. Löwdin's are on another scale, and are too positive by the electrons that their orbitals miss, as their mean shows. A slab's gap and edges are those of the whole thin slab at its k-points, surface states and underside included, so they aren't the material's own. Those points omit Γ, so they can overstate even the slab's gap, and serve only to compare states. Where a molecule has no bound empty level, its LUMO is a state of its box. The dipole is the whole cell's, and is positive where its positive end is on top.", "in_order": [{"state": "the surface before the step", "is": "a minimum", "lengths_Å": {"Si5–H89": 1.5}, "stiff_vibrations_per_cm": [2144], "bonded_neighbours_Å": {"Si5": "H89 1.50, Si14 2.35, Si18 2.35, Si17 2.35", "H89": "Si5 1.50"}, "loewdin_charges_e": {"Si5": 0.15, "H89": -0.05, "mean of all atoms": 0.04}, "gap_eV": {"r²SCAN+rVV10": 1.26, "HSE06-D3(BJ)": 1.67}, "band_edges_from_the_vacuum_eV": {"r²SCAN+rVV10": {"highest_filled": -4.99, "lowest_empty": -3.74}, "HSE06-D3(BJ)": {"highest_filled": -5.22, "lowest_empty": -3.54}}, "dipole_e_Å": 0.0}, {"state": "the arriving gas", "is": "a molecule of GaCl₃", "lengths_Å": {"Ga91–Cl92": 2.1}, "bonded_neighbours_Å": {"Ga91": "Cl92 2.10, Cl93 2.10, Cl94 2.10", "Cl92": "Ga91 2.10"}, "loewdin_charges_e": {"Ga91": 0.85, "Cl92": -0.21, "mean of all atoms": 0.05}, "homo_lumo_gap_eV": {"r²SCAN+rVV10": 5.66, "HSE06-D3(BJ)": 6.6}}, {"state": "the path's start", "is": "a minimum", "energy_eV": -0.56, "lengths_Å": {"Ga91–Si5": 3.39, "Cl92–H89": 3.01, "Si5–H89": 1.54, "Ga91–Cl92": 2.13}, "stiff_vibrations_per_cm": [1996], "bonded_neighbours_Å": {"Si5": "H89 1.54, Si14 2.34, Si18 2.34, Si17 2.34", "H89": "Si5 1.54, Ga91 1.85", "Ga91": "H89 1.85, Cl92 2.13, Cl93 2.13, Cl94 2.13", "Cl92": "Ga91 2.13"}, "loewdin_charges_e": {"Si5": 0.25, "H89": -0.13, "Ga91": 0.76, "Cl92": -0.25, "mean of all atoms": 0.04}, "gap_eV": {"r²SCAN+rVV10": 1.25, "HSE06-D3(BJ)": 1.67}, "dipole_e_Å": -0.5, "other_bonds_since_the_reactants": "H89–Ga91 formed"}, {"state": "the saddle", "is": "a saddle", "energy_eV": 0.74, "lengths_Å": {"Ga91–Si5": 2.57, "Cl92–H89": 1.63, "Si5–H89": 1.87, "Ga91–Cl92": 2.39}, "angles_deg": {"H89–Si5–Ga91": 46, "Cl92–Ga91–Si5": 90, "Si5–H89–Cl92": 175, "Ga91–Cl92–H89": 50}, "imaginary_wavenumber_per_cm": 840, "bonded_neighbours_Å": {"Si5": "H89 1.87, Si17 2.36, Si18 2.36, Si14 2.37, Ga91 2.57", "H89": "Cl92 1.63, Ga91 1.84, Si5 1.87", "Ga91": "H89 1.84, Cl93 2.13, Cl94 2.13, Cl92 2.39, Si5 2.57", "Cl92": "H89 1.63, Ga91 2.39"}, "loewdin_charges_e": {"Si5": -0.03, "H89": 0.15, "Ga91": 0.62, "Cl92": -0.2, "mean of all atoms": 0.04}, "gap_eV": {"r²SCAN+rVV10": 1.26, "HSE06-D3(BJ)": 1.67}, "dipole_e_Å": -0.44}, {"state": "the path's end", "is": "a minimum", "energy_eV": -0.1, "lengths_Å": {"Ga91–Si5": 2.38, "Cl92–H89": 1.31, "Si5–H89": 3.81, "Ga91–Cl92": 2.65}, "stiff_vibrations_per_cm": [2492], "bonded_neighbours_Å": {"Si5": "Si18 2.35, Si17 2.35, Si14 2.35, Ga91 2.38", "H89": "Cl92 1.31", "Ga91": "Cl94 2.16, Cl93 2.16, Cl92 2.65, Si5 2.38", "Cl92": "H89 1.31, Ga91 2.65"}, "loewdin_charges_e": {"Si5": -0.03, "H89": 0.25, "Ga91": 0.5, "Cl92": -0.03, "mean of all atoms": 0.04}, "gap_eV": {"r²SCAN+rVV10": 1.26, "HSE06-D3(BJ)": 1.67}, "dipole_e_Å": -0.42}, {"state": "the surface after the step", "is": "a minimum", "lengths_Å": {"Ga91–Si5": 2.37}, "bonded_neighbours_Å": {"Si5": "Si18 2.34, Si14 2.35, Si17 2.35, Ga91 2.37", "Ga91": "Cl94 2.14, Cl93 2.14, Si5 2.37"}, "loewdin_charges_e": {"Si5": -0.03, "Ga91": 0.56, "mean of all atoms": 0.04}, "gap_eV": {"r²SCAN+rVV10": 1.25, "HSE06-D3(BJ)": 1.67}, "band_edges_from_the_vacuum_eV": {"r²SCAN+rVV10": {"highest_filled": -5.66, "lowest_empty": -4.41}, "HSE06-D3(BJ)": {"highest_filled": -5.91, "lowest_empty": -4.24}}, "dipole_e_Å": -0.43}, {"state": "the leaving gas", "is": "a molecule of HCl", "lengths_Å": {"Cl92–H89": 1.28}, "stiff_vibrations_per_cm": [2970], "bonded_neighbours_Å": {"H89": "Cl92 1.28", "Cl92": "H89 1.28"}, "loewdin_charges_e": {"H89": 0.28, "Cl92": -0.19, "mean of all atoms": 0.05}, "homo_lumo_gap_eV": {"r²SCAN+rVV10": 7.77, "HSE06-D3(BJ)": 8.29}}]}, "structures": {"about": "Positions in Å of the reacting groups and the atoms that hold them, with the vacuum along +z. The slab is periodic in its plane, so two bonded atoms may be printed a cell apart. The minima and saddles are r²SCAN+rVV10's.", "the path's start": "Si5 1.92 5.55 17.54; Si14 1.92 3.29 16.91; Si17 -0.03 6.67 16.90; Si18 3.88 6.67 16.90; H89 1.93 5.56 19.08; Ga91 1.92 5.54 20.93; Cl92 1.93 7.64 21.26; Cl93 0.10 4.48 21.22; Cl94 3.75 4.48 21.22", "the saddle": "Si5 1.92 5.56 17.67; Si14 1.93 3.30 16.95; Si17 -0.02 6.66 16.92; Si18 3.87 6.66 16.92; H89 1.93 6.61 19.22; Ga91 1.92 5.05 20.19; Cl92 1.93 7.39 20.65; Cl93 0.09 4.29 20.96; Cl94 3.76 4.29 20.96", "the path's end": "Si5 1.93 5.55 17.68; Si14 1.92 3.33 16.90; Si17 -0.01 6.64 16.92; Si18 3.86 6.65 16.92; H89 0.93 8.26 20.16; Ga91 1.90 5.30 20.05; Cl92 1.78 7.76 21.01; Cl93 0.13 4.57 21.03; Cl94 3.69 4.82 21.15"}, "run_times": ["relaxations with the learned potential PET-MAD and D3(BJ) (90 atoms): 19 s on 8 vCPUs (AMD EPYC).", "search for the step's paths with the learned potential PET-MAD and D3(BJ) (94 atoms): 389 s on 16 vCPUs (AMD EPYC).", "r²SCAN+rVV10 relaxation in our DFT code, with the learned potential PET-MAD choosing the steps, 4 runs (90 to 94 atoms): 29 to 204 s each on 16 vCPUs (AMD EPYC, Intel Xeon).", "r²SCAN+rVV10 single point in our DFT code, with a search for lower electronic states, 7 runs (90 to 94 atoms): 64 to 148 s each on 16 vCPUs (AMD EPYC, AMD EPYC 9755, Intel Xeon).", "r²SCAN+rVV10 relaxation of a molecule in our DFT code, with the learned potential PET-MAD choosing the steps, 2 runs (2 to 4 atoms): 15 to 39 s each on 8 vCPUs (AMD EPYC, Intel Xeon).", "r²SCAN+rVV10 single point of a molecule in our DFT code, with a search for lower electronic states, 2 runs (2 to 4 atoms): 17 to 20 s each on 8 vCPUs (AMD EPYC, AMD EPYC 9755).", "r²SCAN+rVV10 search for saddles and their ends in our DFT code, with the learned potential PET-MAD choosing the steps (94 atoms): 337 s on 16 vCPUs (AMD EPYC).", "rev-vdW-DF2 single point of a molecule in our DFT code, with a search for lower electronic states, 2 runs (2 to 4 atoms): 12 to 13 s each on 8 vCPUs (AMD EPYC, AMD EPYC 9755).", "RPBE single point of a molecule in our DFT code, with a search for lower electronic states, 2 runs (2 to 4 atoms): 6 to 8 s each on 8 vCPUs (AMD EPYC, AMD EPYC 9755).", "HSE06-D3(BJ) single point of a molecule in our DFT code, with a search for lower electronic states, 2 runs (2 to 4 atoms): 12 to 15 s each on 8 vCPUs (AMD EPYC, AMD EPYC 9755).", "ωB97M-V single point of a molecule in our DFT code, with a search for lower electronic states, 2 runs (2 to 4 atoms): 29 to 38 s each on 8 vCPUs (AMD EPYC, AMD EPYC 9755).", "rev-vdW-DF2 single point in our DFT code, with a search for lower electronic states (90 atoms): 35 s on 16 vCPUs (AMD EPYC).", "RPBE single point in our DFT code, with a search for lower electronic states (90 atoms): 25 s on 16 vCPUs (AMD EPYC).", "HSE06-D3(BJ) single point in our DFT code, with a search for lower electronic states (90 atoms): 243 s on 16 vCPUs (AMD EPYC).", "ωB97M-V single point in our DFT code, with a search for lower electronic states (90 atoms): 51 s on one H200.", "rev-vdW-DF2 single points on 4 structures in our DFT code, with a search for lower electronic states (94 atoms): 150 s on 16 vCPUs (AMD EPYC).", "RPBE single points on 4 structures in our DFT code, with a search for lower electronic states (94 atoms): 240 s on 16 vCPUs (AMD EPYC 9755).", "HSE06-D3(BJ) single points on 4 structures in our DFT code, with a search for lower electronic states (94 atoms): 75 s on one H100.", "ωB97M-V single points on 4 structures in our DFT code, with a search for lower electronic states (94 atoms): 162 s on one H100.", "r²SCAN+rVV10 force constants by finite differences in our DFT code, 5 runs (90 to 94 atoms): 310 to 713 s each on 16 vCPUs (AMD EPYC, Intel Xeon, Intel Xeon 6975P-C).", "r²SCAN+rVV10 force constants by finite differences in our DFT code, 2 runs (2 to 4 atoms): 30 to 50 s each on 8 vCPUs (AMD EPYC, AMD EPYC 9755).", "single points of a molecule or a capped cluster in HSE06-D3(BJ), ωB97M-V, r²SCAN+rVV10, in a triple-zeta basis, in our DFT code, 7 runs (2 to 18 atoms): 7 to 28 s each on 8 vCPUs (AMD EPYC, AMD EPYC 9755, Intel Xeon).", "CCSD(T) of a molecule or a capped cluster in a triple-zeta basis, with MP2 in a quadruple-zeta one, in our DFT code, 3 runs (2 to 14 atoms): 8 to 69 s each on 8 vCPUs (AMD EPYC, Intel Xeon).", "CCSD(T) of a molecule or a capped cluster in a triple-zeta basis, with MP2 in a quadruple-zeta one, in our DFT code, 4 runs (16 to 18 atoms): 52 to 287 s each on 16 vCPUs (AMD EPYC, AMD EPYC 9755)."]}